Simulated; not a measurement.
{"formula": "CaBi3O6", "space_group": "R-3", "property": "band gap", "method": {"name": "HSE06, without phonons or spin–orbit coupling, but for the values that name the coupling", "program": "dft", "known_error": "In our tests HSE06 closed several narrow gaps, of up to 0.3 eV, and an optical one of 0.75 eV. A zero can also be false where the real crystal has a lower symmetry."}, "notes": ["The calculation keeps the crystal's symmetry, so it could miss a gap that needs orbitals or charges to order, or atoms to pair."], "caution": "The crystal's structure or ground state is in some doubt; see the notes after the results.", "values": {"band_gap_eV": 0.0, "band_gap_with_spin_orbit_eV": 0.0}, "structure": {"cell": {"a": 9.705, "c": 11.803}, "sites": [["Ca", "3a", 0, 0, 0], ["Ca", "3b", 0, 0, 0.5], ["Bi", "18f", 0.0282, 0.2637, 0.2153], ["O", "18f", -0.0282, 0.2011, 0.4008], ["O", "18f", 0.0395, 0.1889, 0.8619]], "relaxed_in": "r²SCAN", "starting_structure": "a calculated one from the Alexandria database"}, "ground_state": {"method": "r²SCAN", "program": "dft", "energy_above_hull_meV_per_atom": 93, "band_gap_eV": 0.0, "band_gap_with_spin_orbit_eV": 0.0, "magnetic_order": "none"}, "notes_on_the_results": {"notes": ["When HSE06 is made self-consistent with spin–orbit coupling, there is still no gap.", "The remaining notes are on the crystal's structure and ground state.", "By the formula's charges, its Bi has a partly filled s shell, so in the real crystal those ions may split into two valences and open a gap. In our tests BaBiO₃, SrBiO₃ and BiO₂ were metals with one Bi site, but had gaps in lower forms with two."]}, "run_times": {"this_property": ["HSE06 single point with band energies (20 atoms, 54 k-points, bands at 9 k-points): 4.0 min on 16 vCPUs (AMD EPYC).", "r²SCAN+SOC single point with band energies (20 atoms, 100 k-points, with a search for the band edges over many further k-points): 39 s on 16 vCPUs (Intel Xeon).", "HSE06+SOC single point with band energies (20 atoms, 54 k-points, bands at 2 k-points): 18 min on 16 vCPUs (AMD EPYC).", "Together these used 6.1 vCPU-hours."]}}